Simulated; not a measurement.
{"formula": "SbAsTe3", "space_group": "C2/m", "property": "Bader charges", "method": {"name": "r²SCAN+rVV10, with Bader's analysis of the density", "program": "our DFT code", "known_error": "In our tests on over 100 crystals, our DFT code's and VASP's mean charges of an element differed by 0.01 e in the median, and by about 0.3 e at most, in perchlorates, where our DFT code's match a calculation with all the electrons."}, "notes": ["Sites are numbered by element in the order of the structure's list, and are given only where an element's atoms differ by 0.05 e or more.", "A Bader charge is not an oxidation state: in a salt it's usually smaller, and in an alloy it also counts how the atoms share the space.", "Our own script averages the atoms' charges, and gives any maximum of the density on a bond between two like atoms of a non-metal or metalloid to those atoms.", "The values leave out spin–orbit coupling.", "The remaining notes are on the crystal's structure and ground state.", "The ground state's two gaps alone don't show whether spin–orbit coupling has inverted the bands.", "Without spin–orbit coupling, a narrow gap in r²SCAN+rVV10 of a compound of Sb, Te, Hg or Tl can be too wide as well as too narrow.", "With spin–orbit coupling a gap in r²SCAN+rVV10 is usually too narrow, unless the bands are inverted, so it needn't be nearer the real one than the gap without."], "structure": {"cell": {"a": 14.741, "b": 4.152, "c": 10.345, "beta": 96.65}, "sites": [["Sb", "4i", 0.1983, 0, 0.1414], ["As", "4i", 0.3797, 0, 0.5553], ["Te", "4i", 0.0321, 0, 0.3025], ["Te", "4i", 0.2203, 0, 0.6519], ["Te", "4i", 0.3809, 0, 0.0455]], "relaxed_in": "r²SCAN+rVV10", "starting_structure": "a calculated one, made by putting other elements into a structure from the Materials Project or the Crystallography Open Database and relaxing it with the learned potential PET-OMat"}, "values": {"mean_charges_e": {"Sb": 0.62, "As": 0.12, "Te": -0.25}, "charges_of_unlike_sites_e": {"Te1": -0.17, "Te2": -0.2, "Te3": -0.38}, "mean_basin_volumes_Å3": {"Sb": 24.6, "As": 23.8, "Te": 36.3}}, "ground_state": {"method": "r²SCAN+rVV10", "program": "our DFT code", "energy_above_hull_meV_per_atom": 16, "magnetic_order": "none"}, "notes_on_the_results": {"notes": ["The remaining notes are on the crystal's structure and ground state.", "Another structure of this formula, one from Alexandria in space group Pnma, lies 6 meV per atom below the crystal."]}, "run_times": {"this_property": ["Our DFT code, r²SCAN+rVV10 single point with Bader charges (10 atoms, 120 k-points): 27 s on 4 vCPUs (AMD EPYC)."]}}